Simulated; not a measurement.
{"material": "amorphous Zn₃₁Sn₂₈In₂₄Si₁₇ oxide", "family": "amorphous oxide semiconductors", "design": {"base": "In", "second": "Sn", "second_percent": 28, "third": "Zn", "third_percent": 31, "fourth": "Si", "fourth_percent": 17}, "nominal_atomic_percent": {"In": 9.34, "O": 61.09, "Si": 6.61, "Sn": 10.89, "Zn": 12.06}, "method": "One cell of this glass, which learned potentials quenched from the melt and DFT then relaxed. One cell's values scatter about the glass's. Springs kept the hot anions from pairing. So fast a quench leaves more disorder than a real glass has, and the composition may really crystallise or unmix. VASP then calculated the cells in r²SCAN+rVV10 at one k-point, without spin. A cell counts as relaxed if no force is over 0.15 eV/Å. A learned potential proposes how the ions follow a strain or a field, and directions in which it slides are pinned. That can leave one cell's modulus a fifth too high. The moduli are Voigt's averages, an upper bound. Neighbours are counted within 1.32 times the cation's usual distance to its three nearest anions, and their means are over the cations. The mean bond length averages each kind of bond's median. The formation energy is from the elements' crystals and molecules, whose runs had their own cutoff and k-meshes, with no correction. The electrons' responses are plain r²SCAN's. ε∞ is from our DFT code, by perturbation theory on a 3×3×3 mesh, with the cells as VASP had relaxed them. The ions' part of κ is VASP's, with Born charges from a finite field at one k-point. The spectrum is VASP's, of independent electrons on a 3×3×3 mesh, with the empty bands raised by HSE06's shift. Tauc's line is fitted where α is 30,000 to 200,000 per cm, and no gap is given where it ends well below the cells' lowest transitions. The index is at 633 nm, from our DFT code's ε∞, with that spectrum's dispersion.", "check_against_measurements": {"summary": "Against measurements on dense films and bulk glasses of oxides and oxynitrides, this method's mean error, and its root-mean-square error in a change, were: density 1% low and 5% (45 cases); Young's modulus 18% low and 21% (29 cases); index 1% high and 3% (34 cases); dielectric constant κ 3% low and 37% (76 cases); Tauc gap 13% low and 23% (31 cases, and 1 with no value). Over amorphous materials of all sorts, they were 1% high and 2% for 50 bond lengths, and 1% high and 13% for 53 coordination numbers. No formation energy or thermal conductivity was compared. Those cases had ε∞ from VASP's finite field at one k-point, so the index and κ with our DFT code's ε∞ haven't been compared with measurements.", "properties": {"density": {"bar": "met", "least_change_taken_as_resolved": "12%"}, "Young's modulus": {"bar": "missed, with an error in a change of 21% (23% among films), against a bar of 11% and 64% for predicting no change", "least_change_taken_as_resolved": "26%"}, "refractive index": {"bar": "missed, with an error in a change of 4.1% among films, against a bar of 3.5% and 19% for predicting no change", "least_change_taken_as_resolved": "7%"}, "dielectric constant κ": {"bar": "missed, with an error in a change of 37% (45% among films), against a bar of 15% and 90% for predicting no change", "least_change_taken_as_resolved": "57%"}, "mean bond length": {"bar": "missed, with an error in a change of 2.7% among films, against a bar of 2% and 22% for predicting no change", "least_change_taken_as_resolved": "4%"}, "mean coordination number": {"bar": "missed, with an error in a change of 13% (15% among films), against a bar of 10% and 69% for predicting no change", "least_change_taken_as_resolved": "17%"}}}, "atoms_in_the_cell": {"In": 8, "O": 60, "Si": 7, "Sn": 11, "Zn": 12}, "density_g_per_cm3": 5.639, "youngs_modulus_gpa": 102.102, "mean_coordination": 4.947, "mean_bond_length_angstrom": 2.005, "formation_energy_ev_per_atom": -1.955, "static_dielectric_constant": 12.002, "refractive_index": 2.002, "bulk_modulus_gpa": 102.229, "shear_modulus_gpa": 38.282, "electronic_dielectric_constant": 3.846, "hse06_gap_between_levels_at_gamma_ev": 2.604, "failures": [], "structure_from_the_learned_potential": {"cubic_cell_side_angstrom": 10.715, "positions_angstrom": {"In": [[8.491, 2.164, 0.833], [7.848, 5.525, 1.415], [8.541, 9.883, 2.153], [7.122, 1.461, 4.461], [0.506, 2.349, 8.431], [0.121, 1.173, 5.468], [9.509, 6.936, 3.667], [3.151, 10.421, 5.913]], "O": [[0.913, 0.407, 9.167], [8.991, 0.082, 4.861], [1.939, 0.474, 4.309], [1.053, 10.057, 6.379], [7.011, 9.202, 5.685], [5.925, 3.176, 4.044], [1.458, 2.593, 6.565], [7.566, 3.175, 8.103], [1.069, 6.021, 9.815], [4.595, 8.131, 10.425], [5.703, 10.575, 3.567], [10.611, 6.536, 6.843], [5.004, 7.335, 7.547], [4.249, 8.644, 5.279], [3.086, 6.309, 4.027], [9.456, 8.237, 5.275], [4.141, 0.105, 0.317], [7.749, 4.552, 10.232], [5.856, 6.627, 4.722], [0.083, 2.367, 3.704], [4.99, 4.622, 6.078], [3.607, 3.912, 0.746], [8.126, 5.514, 6.177], [1.749, 6.53, 1.733], [4.056, 1.879, 2.153], [9.586, 2.743, 9.854], [8.359, 6.779, 8.397], [7.952, 5.6, 3.447], [9.565, 1.718, 7.166], [1.711, 8.909, 0.002], [2.519, 5.313, 6.449], [1.824, 3.065, 9.795], [9.73, 4.618, 8.178], [6.685, 9.706, 0.802], [8.495, 3.191, 4.627], [9.217, 3.706, 2.005], [10.506, 4.979, 4.011], [7.808, 8.321, 3.152], [6.438, 2.137, 0.487], [6.866, 1.247, 6.507], [0.895, 7.694, 4.014], [2.783, 8.785, 2.738], [10.111, 8.769, 9.807], [9.102, 9.675, 7.35], [4.514, 2.411, 9.375], [9.595, 6.8, 1.488], [4.126, 1.588, 6.259], [9.147, 0.167, 0.27], [10.604, 9.504, 2.0], [2.865, 3.55, 4.058], [6.708, 8.799, 8.84], [5.214, 8.004, 2.171], [4.235, 10.157, 7.778], [6.949, 7.126, 0.213], [1.55, 1.168, 1.261], [2.104, 8.005, 7.767], [5.238, 5.249, 9.164], [7.699, 1.037, 2.452], [7.598, 0.756, 8.883], [5.924, 4.705, 1.549]], "Si": [[7.982, 1.668, 7.59], [9.701, 3.588, 3.583], [2.225, 7.306, 3.079], [8.658, 3.842, 9.108], [8.619, 9.493, 5.809], [9.184, 5.922, 7.288], [5.88, 8.245, 0.726]], "Sn": [[0.412, 7.372, 0.392], [8.4, 9.702, 9.248], [5.625, 0.655, 1.658], [0.455, 10.513, 0.287], [3.341, 3.359, 6.029], [5.527, 3.85, 10.5], [6.447, 6.759, 8.927], [3.133, 1.92, 0.153], [6.85, 4.749, 4.875], [5.941, 8.545, 3.976], [4.186, 6.538, 5.845]], "Zn": [[2.192, 4.806, 10.648], [1.472, 6.157, 7.935], [2.121, 1.964, 3.09], [3.686, 8.492, 8.744], [5.782, 9.198, 7.124], [3.381, 9.148, 0.961], [0.586, 8.165, 5.972], [5.054, 1.231, 7.974], [0.835, 9.424, 8.256], [1.199, 9.767, 3.347], [1.597, 4.991, 4.504], [4.587, 3.739, 2.701]]}}, "structure_relaxed_by_dft": {"cubic_cell_side_angstrom": 10.705, "positions_angstrom": {"In": [[8.483, 2.154, 0.834], [7.843, 5.525, 1.417], [8.538, 9.873, 2.165], [7.105, 1.455, 4.457], [0.51, 2.363, 8.426], [0.129, 1.171, 5.472], [9.5, 6.93, 3.671], [3.146, 10.41, 5.907]], "O": [[0.934, 0.422, 9.168], [8.983, 0.086, 4.85], [1.95, 0.48, 4.304], [1.047, 10.052, 6.37], [7.006, 9.19, 5.674], [5.905, 3.167, 4.052], [1.476, 2.589, 6.563], [7.552, 3.166, 8.097], [1.048, 6.009, 9.797], [4.584, 8.109, 10.409], [5.695, 10.559, 3.556], [10.606, 6.507, 6.813], [5.003, 7.325, 7.533], [4.238, 8.635, 5.269], [3.092, 6.295, 4.017], [9.459, 8.232, 5.273], [4.123, 0.107, 0.298], [7.743, 4.554, 10.222], [5.842, 6.613, 4.706], [0.086, 2.364, 3.711], [4.997, 4.616, 6.087], [3.602, 3.915, 0.756], [8.097, 5.511, 6.181], [1.756, 6.521, 1.709], [4.049, 1.875, 2.147], [9.577, 2.735, 9.848], [8.364, 6.774, 8.392], [7.952, 5.585, 3.45], [9.562, 1.721, 7.161], [1.708, 8.902, 10.703], [2.519, 5.307, 6.441], [1.819, 3.095, 9.788], [9.718, 4.602, 8.162], [6.672, 9.698, 0.796], [8.482, 3.18, 4.636], [9.202, 3.693, 2.01], [10.494, 4.975, 4.011], [7.796, 8.302, 3.141], [6.431, 2.139, 0.486], [6.857, 1.225, 6.507], [0.902, 7.67, 4.004], [2.782, 8.776, 2.732], [10.102, 8.755, 9.783], [9.088, 9.682, 7.35], [4.515, 2.414, 9.361], [9.588, 6.797, 1.487], [4.138, 1.577, 6.234], [9.147, 0.161, 0.27], [10.6, 9.495, 2.003], [2.868, 3.553, 4.057], [6.696, 8.793, 8.827], [5.205, 7.993, 2.165], [4.224, 10.149, 7.769], [6.952, 7.121, 0.205], [1.533, 1.197, 1.258], [2.092, 7.996, 7.736], [5.238, 5.247, 9.159], [7.692, 1.035, 2.452], [7.597, 0.759, 8.89], [5.923, 4.703, 1.562]], "Si": [[7.976, 1.658, 7.586], [9.687, 3.584, 3.588], [2.233, 7.289, 3.065], [8.646, 3.833, 9.101], [8.615, 9.487, 5.804], [9.179, 5.912, 7.276], [5.873, 8.233, 0.72]], "Sn": [[0.403, 7.372, 0.379], [8.386, 9.687, 9.245], [5.613, 0.654, 1.648], [0.462, 10.511, 0.294], [3.359, 3.349, 6.022], [5.518, 3.852, 10.498], [6.448, 6.754, 8.91], [3.122, 1.93, 0.142], [6.837, 4.742, 4.868], [5.933, 8.529, 3.97], [4.178, 6.532, 5.841]], "Zn": [[2.184, 4.833, 10.678], [1.469, 6.141, 7.927], [2.109, 1.973, 3.082], [3.67, 8.494, 8.737], [5.773, 9.195, 7.107], [3.38, 9.139, 0.959], [0.614, 8.144, 5.966], [5.061, 1.231, 7.963], [0.824, 9.422, 8.248], [1.2, 9.76, 3.357], [1.586, 4.993, 4.53], [4.565, 3.748, 2.711]]}}, "run_times": ["r²SCAN response to a field in our DFT code, 4 runs (98 to 103 atoms): 28 to 36 s each on one H100."]}